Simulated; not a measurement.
{"series": "ZrO2 with 1 X on cation sites and 1 Mo on cation sites, in a cell of 32 formula units, stress-free", "what_changes": "the element X", "about": "These values are gathered from the members' own records, and the series may have further members that aren't given here. A pair of members is compared in the methods that have both. The methods disagree on it if two put it in opposite orders, each by more than any stated margin, and it's otherwise too close to tell if one is within that margin. Signs are counted likewise. A percentage is null where the mean size is within the margin. Agreement between methods doesn't show that they're right.", "quantities": [{"quantity": "the monoclinic (P2₁/c) phase's energy over the polar phase's, in meV per formula unit", "methods_and_checks": ["DFT, from structures that the learned potential PET-MAD proposed. Each semilocal functional has its own relaxations, and any other method is a single point on those of r²SCAN+rVV10. The nearest checks against measurements follow, for r²SCAN+rVV10. The tetragonal phase's energy over the monoclinic's at 0 K, against the heats of that change in hot HfO2 and ZrO2: 28% too high on 2 values (mark 30%); the change is 98% off. This missed our marks. Whether the dopants with which one lab found a high remanent polarisation (Y, La, Sr, Ba, Nd, Sm and Er) favour polar over monoclinic HfO2, at 6.25%, more than those with a low one (Al, Ga, In, Mg, Co and Ni): 42 of 42 pairs go the right way. This met our marks. The order within either group wasn't tested. Which way HfO2's phases move with more Y, Sr, Ba, Mg or Ce, against experiment: 5 of 6 go the right way. This met our marks. The wrong one is Mg's."], "members": [{"member": "Mg", "r²SCAN+rVV10": -32.6, "r²SCAN": -47.7, "PBEsol": -50.1, "LDA": -37.7, "HSE06": -58.6}, {"member": "Ca", "r²SCAN+rVV10": -28.8, "r²SCAN": -43.3, "PBEsol": -46.8, "LDA": -34.7, "HSE06": -53.6}, {"member": "Sr", "r²SCAN+rVV10": -24.9, "r²SCAN": -38.5, "PBEsol": -42.8, "LDA": -31.2, "HSE06": -48.3}, {"member": "Ba", "r²SCAN+rVV10": -22.5, "r²SCAN": -33.8, "PBEsol": -39.2, "LDA": -29.1, "HSE06": -42.4}, {"member": "Zn", "r²SCAN+rVV10": -30.9, "r²SCAN": -45.7, "PBEsol": -48.4, "LDA": -36.2, "HSE06": -56.4}], "agreement": {"margin": 2.0, "all methods": {"on_each_member's_sign": {"agree": 5, "disagree": 0}, "on_each_pair's_order": {"agree": 8, "disagree": 0, "too_close_to_tell": 2}}, "r²SCAN against r²SCAN+rVV10": {"on_each_member's_sign": {"agree": 5, "disagree": 0}, "on_each_pair's_order": {"agree": 9, "disagree": 0, "too_close_to_tell": 1}, "mean_difference": -13.9, "mean_absolute_difference_as_percent_of_the_mean_size": 49.6, "mean_absolute_difference_in_changes_between_members_as_percent_of_their_mean_size": 33.6}, "PBEsol against r²SCAN+rVV10": {"on_each_member's_sign": {"agree": 5, "disagree": 0}, "on_each_pair's_order": {"agree": 8, "disagree": 0, "too_close_to_tell": 2}, "mean_difference": -17.5, "mean_absolute_difference_as_percent_of_the_mean_size": 62.7, "mean_absolute_difference_in_changes_between_members_as_percent_of_their_mean_size": 11.5}, "LDA against r²SCAN+rVV10": {"on_each_member's_sign": {"agree": 5, "disagree": 0}, "on_each_pair's_order": {"agree": 8, "disagree": 0, "too_close_to_tell": 2}, "mean_difference": -5.84, "mean_absolute_difference_as_percent_of_the_mean_size": 20.9, "mean_absolute_difference_in_changes_between_members_as_percent_of_their_mean_size": 15.3}, "HSE06 against r²SCAN+rVV10": {"on_each_member's_sign": {"agree": 5, "disagree": 0}, "on_each_pair's_order": {"agree": 9, "disagree": 0, "too_close_to_tell": 1}, "mean_difference": -23.9, "mean_absolute_difference_as_percent_of_the_mean_size": 85.6, "mean_absolute_difference_in_changes_between_members_as_percent_of_their_mean_size": 54.6}}}, {"quantity": "the tetragonal (P4₂/nmc) phase's energy over the polar phase's, in meV per formula unit", "methods_and_checks": ["DFT, from structures that the learned potential PET-MAD proposed. Each semilocal functional has its own relaxations, and any other method is a single point on those of r²SCAN+rVV10. The nearest checks against measurements follow, for r²SCAN+rVV10. The tetragonal phase's energy over the monoclinic's at 0 K, against the heats of that change in hot HfO2 and ZrO2: 28% too high on 2 values (mark 30%); the change is 98% off. This missed our marks. Whether the dopants with which one lab found a high remanent polarisation (Y, La, Sr, Ba, Nd, Sm and Er) favour polar over monoclinic HfO2, at 6.25%, more than those with a low one (Al, Ga, In, Mg, Co and Ni): 42 of 42 pairs go the right way. This met our marks. The order within either group wasn't tested. Which way HfO2's phases move with more Y, Sr, Ba, Mg or Ce, against experiment: 5 of 6 go the right way. This met our marks. The wrong one is Mg's."], "members": [{"member": "Mg", "r²SCAN+rVV10": 8.5, "r²SCAN": 10.9, "PBEsol": 10.5, "LDA": -1.7, "HSE06": 9.5}, {"member": "Ca", "r²SCAN+rVV10": 2.7, "r²SCAN": 5.6, "PBEsol": 5.0, "LDA": -8.3, "HSE06": 4.3}, {"member": "Sr", "r²SCAN+rVV10": -0.5, "r²SCAN": 2.2, "PBEsol": 1.9, "LDA": -10.4, "HSE06": 1.2}, {"member": "Ba", "r²SCAN+rVV10": 0.5, "r²SCAN": 2.7, "PBEsol": 2.7, "LDA": -7.0, "HSE06": 1.0}, {"member": "Zn", "r²SCAN+rVV10": 6.1, "r²SCAN": 8.5, "PBEsol": 8.3, "LDA": -4.1, "HSE06": 7.9}], "agreement": {"margin": 2.0, "all methods": {"on_each_member's_sign": {"agree": 0, "disagree": 4, "too_close_to_tell": 1}, "on_each_pair's_order": {"agree": 7, "disagree": 0, "too_close_to_tell": 3}}, "r²SCAN against r²SCAN+rVV10": {"on_each_member's_sign": {"agree": 3, "disagree": 0, "too_close_to_tell": 2}, "on_each_pair's_order": {"agree": 9, "disagree": 0, "too_close_to_tell": 1}, "mean_difference": 2.52, "mean_absolute_difference_as_percent_of_the_mean_size": 68.9, "mean_absolute_difference_in_changes_between_members_as_percent_of_their_mean_size": 7.2}, "PBEsol against r²SCAN+rVV10": {"on_each_member's_sign": {"agree": 3, "disagree": 0, "too_close_to_tell": 2}, "on_each_pair's_order": {"agree": 9, "disagree": 0, "too_close_to_tell": 1}, "mean_difference": 2.22, "mean_absolute_difference_as_percent_of_the_mean_size": 60.7, "mean_absolute_difference_in_changes_between_members_as_percent_of_their_mean_size": 3.8}, "LDA against r²SCAN+rVV10": {"on_each_member's_sign": {"agree": 0, "disagree": 2, "too_close_to_tell": 3}, "on_each_pair's_order": {"agree": 8, "disagree": 0, "too_close_to_tell": 2}, "mean_difference": -9.76, "mean_absolute_difference_as_percent_of_the_mean_size": 266.7, "mean_absolute_difference_in_changes_between_members_as_percent_of_their_mean_size": 30.9}, "HSE06 against r²SCAN+rVV10": {"on_each_member's_sign": {"agree": 3, "disagree": 0, "too_close_to_tell": 2}, "on_each_pair's_order": {"agree": 8, "disagree": 0, "too_close_to_tell": 2}, "mean_difference": 1.32, "mean_absolute_difference_as_percent_of_the_mean_size": 36.1, "mean_absolute_difference_in_changes_between_members_as_percent_of_their_mean_size": 14.0}}}, {"quantity": "the polar phase's gap, in eV", "methods_and_checks": ["DFT, from structures that the learned potential PET-MAD proposed. Each semilocal functional has its own relaxations, and any other method is a single point on those of r²SCAN+rVV10. The gap counts a defect's level. The nearest checks against measurements follow. The HSE06 gap, against a film of Hf0.5Zr0.5O2: 6% too high on 1 value (mark 10%). This met our marks."], "members": [{"member": "Mg", "r²SCAN+rVV10": 2.1, "r²SCAN": 2.15, "PBEsol": 1.84, "LDA": 1.81, "HSE06": 3.08}, {"member": "Ca", "r²SCAN+rVV10": 2.15, "r²SCAN": 2.19, "PBEsol": 1.87, "LDA": 1.84, "HSE06": 3.13}, {"member": "Sr", "r²SCAN+rVV10": 2.15, "r²SCAN": 2.21, "PBEsol": 1.88, "LDA": 1.84, "HSE06": 3.13}, {"member": "Ba", "r²SCAN+rVV10": 2.0, "r²SCAN": 2.17, "PBEsol": 1.74, "LDA": 1.64, "HSE06": 2.97}, {"member": "Zn", "r²SCAN+rVV10": 2.11, "r²SCAN": 2.15, "PBEsol": 1.85, "LDA": 1.81, "HSE06": 3.1}], "agreement": {"margin": 0.03, "all methods": {"on_each_member's_sign": {"agree": 5, "disagree": 0}, "on_each_pair's_order": {"agree": 1, "disagree": 0, "too_close_to_tell": 9}}, "r²SCAN against r²SCAN+rVV10": {"on_each_member's_sign": {"agree": 5, "disagree": 0}, "on_each_pair's_order": {"agree": 5, "disagree": 0, "too_close_to_tell": 5}, "mean_difference": 0.072, "mean_absolute_difference_as_percent_of_the_mean_size": 3.4, "mean_absolute_difference_in_changes_between_members_as_percent_of_their_mean_size": 80.0}, "PBEsol against r²SCAN+rVV10": {"on_each_member's_sign": {"agree": 5, "disagree": 0}, "on_each_pair's_order": {"agree": 5, "disagree": 0, "too_close_to_tell": 5}, "mean_difference": -0.266, "mean_absolute_difference_as_percent_of_the_mean_size": 12.7, "mean_absolute_difference_in_changes_between_members_as_percent_of_their_mean_size": 14.3}, "LDA against r²SCAN+rVV10": {"on_each_member's_sign": {"agree": 5, "disagree": 0}, "on_each_pair's_order": {"agree": 4, "disagree": 0, "too_close_to_tell": 6}, "mean_difference": -0.314, "mean_absolute_difference_as_percent_of_the_mean_size": 14.9, "mean_absolute_difference_in_changes_between_members_as_percent_of_their_mean_size": 42.9}, "HSE06 against r²SCAN+rVV10": {"on_each_member's_sign": {"agree": 5, "disagree": 0}, "on_each_pair's_order": {"agree": 6, "disagree": 0, "too_close_to_tell": 4}, "mean_difference": 0.98, "mean_absolute_difference_as_percent_of_the_mean_size": 46.6, "mean_absolute_difference_in_changes_between_members_as_percent_of_their_mean_size": 11.4}}}, {"quantity": "the barrier to uniform reversal by the tetragonal structure, in meV per formula unit", "methods_and_checks": ["DFT, from structures that the learned potential PET-MAD proposed. Each semilocal functional has its own relaxations, and any other method is a single point on those of r²SCAN+rVV10. A barrier is its top over the starting state, so it leaves out the larger climb from any lower structure on the way. Barriers have no measured values. The nearest checks against measurements follow, for r²SCAN+rVV10. The steepest slope of a uniform reversal's energy against its polarisation, on the route where it's least, against the coercive fields along c of (111) HfO2 films with Ce, Y or Zr: 7.7 times as large on 5 values (mark 50%). This missed our marks. Films switch by nuclei and moving walls."], "members": [{"member": "Mg", "r²SCAN+rVV10": 28.0, "r²SCAN": 25.1, "PBEsol": 29.0, "LDA": 29.4, "HSE06": 23.3}, {"member": "Ca", "r²SCAN+rVV10": 28.1, "r²SCAN": 25.3, "PBEsol": 29.2, "LDA": 29.6, "HSE06": 23.2}, {"member": "Sr", "r²SCAN+rVV10": 25.5, "r²SCAN": 22.7, "PBEsol": 26.8, "LDA": 27.7, "HSE06": 20.6}, {"member": "Ba", "r²SCAN+rVV10": 26.0, "r²SCAN": 21.8, "PBEsol": 27.3, "LDA": 28.9, "HSE06": 20.2}, {"member": "Zn", "r²SCAN+rVV10": 25.2, "r²SCAN": 22.2, "PBEsol": 26.2, "LDA": 27.4, "HSE06": 19.8}], "agreement": {"margin": 2.0, "all methods": {"on_each_member's_sign": {"agree": 5, "disagree": 0}, "on_each_pair's_order": {"agree": 1, "disagree": 0, "too_close_to_tell": 9}}, "r²SCAN against r²SCAN+rVV10": {"on_each_member's_sign": {"agree": 5, "disagree": 0}, "on_each_pair's_order": {"agree": 5, "disagree": 0, "too_close_to_tell": 5}, "mean_difference": -3.14, "mean_absolute_difference_as_percent_of_the_mean_size": 11.8, "mean_absolute_difference_in_changes_between_members_as_percent_of_their_mean_size": null}, "PBEsol against r²SCAN+rVV10": {"on_each_member's_sign": {"agree": 5, "disagree": 0}, "on_each_pair's_order": {"agree": 4, "disagree": 0, "too_close_to_tell": 6}, "mean_difference": 1.14, "mean_absolute_difference_as_percent_of_the_mean_size": 4.3, "mean_absolute_difference_in_changes_between_members_as_percent_of_their_mean_size": null}, "LDA against r²SCAN+rVV10": {"on_each_member's_sign": {"agree": 5, "disagree": 0}, "on_each_pair's_order": {"agree": 1, "disagree": 0, "too_close_to_tell": 9}, "mean_difference": 2.04, "mean_absolute_difference_as_percent_of_the_mean_size": 7.7, "mean_absolute_difference_in_changes_between_members_as_percent_of_their_mean_size": null}, "HSE06 against r²SCAN+rVV10": {"on_each_member's_sign": {"agree": 5, "disagree": 0}, "on_each_pair's_order": {"agree": 5, "disagree": 0, "too_close_to_tell": 5}, "mean_difference": -5.14, "mean_absolute_difference_as_percent_of_the_mean_size": 19.4, "mean_absolute_difference_in_changes_between_members_as_percent_of_their_mean_size": null}}}, {"quantity": "the barrier to uniform reversal across the cation planes, in meV per formula unit", "methods_and_checks": ["DFT, from structures that the learned potential PET-MAD proposed. Each semilocal functional has its own relaxations, and any other method is a single point on those of r²SCAN+rVV10. A barrier is its top over the starting state, so it leaves out the larger climb from any lower structure on the way. Barriers have no measured values. The nearest checks against measurements follow, for r²SCAN+rVV10. The steepest slope of a uniform reversal's energy against its polarisation, on the route where it's least, against the coercive fields along c of (111) HfO2 films with Ce, Y or Zr: 7.7 times as large on 5 values (mark 50%). This missed our marks. Films switch by nuclei and moving walls."], "members": [{"member": "Mg", "r²SCAN+rVV10": 125.1, "r²SCAN": 138.2, "PBEsol": 130.2, "LDA": 126.4, "HSE06": 157.9}, {"member": "Ca", "r²SCAN+rVV10": 126.2, "r²SCAN": 140.1, "PBEsol": 130.3, "LDA": 127.0, "HSE06": 158.6}, {"member": "Sr", "r²SCAN+rVV10": 123.1, "r²SCAN": 137.2, "PBEsol": 126.7, "LDA": 123.4, "HSE06": 155.0}, {"member": "Ba", "r²SCAN+rVV10": 116.2, "r²SCAN": 130.6, "PBEsol": 118.5, "LDA": 115.5, "HSE06": 146.6}, {"member": "Zn", "r²SCAN+rVV10": 123.0, "r²SCAN": 136.5, "PBEsol": 128.2, "LDA": 124.3, "HSE06": 156.4}], "agreement": {"margin": 2.0, "all methods": {"on_each_member's_sign": {"agree": 5, "disagree": 0}, "on_each_pair's_order": {"agree": 6, "disagree": 0, "too_close_to_tell": 4}}, "r²SCAN against r²SCAN+rVV10": {"on_each_member's_sign": {"agree": 5, "disagree": 0}, "on_each_pair's_order": {"agree": 6, "disagree": 0, "too_close_to_tell": 4}, "mean_difference": 13.8, "mean_absolute_difference_as_percent_of_the_mean_size": 11.2, "mean_absolute_difference_in_changes_between_members_as_percent_of_their_mean_size": 14.5}, "PBEsol against r²SCAN+rVV10": {"on_each_member's_sign": {"agree": 5, "disagree": 0}, "on_each_pair's_order": {"agree": 6, "disagree": 0, "too_close_to_tell": 4}, "mean_difference": 4.06, "mean_absolute_difference_as_percent_of_the_mean_size": 3.3, "mean_absolute_difference_in_changes_between_members_as_percent_of_their_mean_size": 33.0}, "LDA against r²SCAN+rVV10": {"on_each_member's_sign": {"agree": 5, "disagree": 0}, "on_each_pair's_order": {"agree": 7, "disagree": 0, "too_close_to_tell": 3}, "mean_difference": 0.6, "mean_absolute_difference_as_percent_of_the_mean_size": 0.7, "mean_absolute_difference_in_changes_between_members_as_percent_of_their_mean_size": 22.6}, "HSE06 against r²SCAN+rVV10": {"on_each_member's_sign": {"agree": 5, "disagree": 0}, "on_each_pair's_order": {"agree": 6, "disagree": 0, "too_close_to_tell": 4}, "mean_difference": 32.2, "mean_absolute_difference_as_percent_of_the_mean_size": 26.2, "mean_absolute_difference_in_changes_between_members_as_percent_of_their_mean_size": 31.2}}}, {"quantity": "the barrier on the lowest free path found, in meV per formula unit", "methods_and_checks": ["DFT, from structures that the learned potential PET-MAD proposed. Each semilocal functional has its own relaxations, and any other method is a single point on those of r²SCAN+rVV10. A barrier is its top over the starting state, so it leaves out the larger climb from any lower structure on the way. On a free path the rows of atoms needn't reverse in step, so its barrier depends on the cell's size. The main method is r²SCAN+rVV10. The other methods have only the saddle that is highest in the main one. Barriers have no measured values. The nearest checks against measurements follow, for r²SCAN+rVV10. The steepest slope of a uniform reversal's energy against its polarisation, on the route where it's least, against the coercive fields along c of (111) HfO2 films with Ce, Y or Zr: 7.7 times as large on 5 values (mark 50%). This missed our marks. Films switch by nuclei and moving walls."], "members": [{"member": "Mg", "note": "Its own record lists a doubt. On the free path HSE06 has only a point at the r²SCAN+rVV10 top, and is much lower there. Its own top may lie elsewhere on that path and be higher.", "r²SCAN+rVV10": 21.3, "r²SCAN": 18.1, "PBEsol": 21.7, "LDA": 22.5, "HSE06": 14.2}, {"member": "Ca", "note": "Its own record lists a doubt. On the free path HSE06 has only a point at the r²SCAN+rVV10 top, and is much lower there. Its own top may lie elsewhere on that path and be higher.", "r²SCAN+rVV10": 18.5, "r²SCAN": 15.2, "PBEsol": 19.1, "LDA": 19.1, "HSE06": 11.8}, {"member": "Sr", "note": "Its own record lists a doubt. On the free path HSE06 has only a point at the r²SCAN+rVV10 top, and is much lower there. Its own top may lie elsewhere on that path and be higher.", "r²SCAN+rVV10": 14.8, "r²SCAN": 11.5, "PBEsol": 15.7, "LDA": 16.0, "HSE06": 8.5}, {"member": "Ba", "note": "Its own record lists a doubt. On the free path HSE06 has only a point at the r²SCAN+rVV10 top, and is much lower there. Its own top may lie elsewhere on that path and be higher.", "r²SCAN+rVV10": 12.7, "r²SCAN": 9.7, "PBEsol": 13.8, "LDA": 16.0, "HSE06": 6.1}, {"member": "Zn", "note": "Its own record lists a doubt. On the free path HSE06 has only a point at the r²SCAN+rVV10 top, and is much lower there. Its own top may lie elsewhere on that path and be higher.", "r²SCAN+rVV10": 17.1, "r²SCAN": 14.1, "PBEsol": 18.0, "LDA": 18.8, "HSE06": 11.2}], "agreement": {"margin": 2.0, "all methods": {"on_each_member's_sign": {"agree": 5, "disagree": 0}, "on_each_pair's_order": {"agree": 8, "disagree": 0, "too_close_to_tell": 2}}, "r²SCAN against r²SCAN+rVV10": {"on_each_member's_sign": {"agree": 5, "disagree": 0}, "on_each_pair's_order": {"agree": 8, "disagree": 0, "too_close_to_tell": 2}, "mean_difference": -3.16, "mean_absolute_difference_as_percent_of_the_mean_size": 18.7, "mean_absolute_difference_in_changes_between_members_as_percent_of_their_mean_size": 4.3}, "PBEsol against r²SCAN+rVV10": {"on_each_member's_sign": {"agree": 5, "disagree": 0}, "on_each_pair's_order": {"agree": 8, "disagree": 0, "too_close_to_tell": 2}, "mean_difference": 0.78, "mean_absolute_difference_as_percent_of_the_mean_size": 4.6, "mean_absolute_difference_in_changes_between_members_as_percent_of_their_mean_size": 8.1}, "LDA against r²SCAN+rVV10": {"on_each_member's_sign": {"agree": 5, "disagree": 0}, "on_each_pair's_order": {"agree": 8, "disagree": 0, "too_close_to_tell": 2}, "mean_difference": 1.6, "mean_absolute_difference_as_percent_of_the_mean_size": 9.5, "mean_absolute_difference_in_changes_between_members_as_percent_of_their_mean_size": 28.2}, "HSE06 against r²SCAN+rVV10": {"on_each_member's_sign": {"agree": 5, "disagree": 0}, "on_each_pair's_order": {"agree": 9, "disagree": 0, "too_close_to_tell": 1}, "mean_difference": -6.52, "mean_absolute_difference_as_percent_of_the_mean_size": 38.6, "mean_absolute_difference_in_changes_between_members_as_percent_of_their_mean_size": 13.4}}}, {"quantity": "the polarisation that reverses by the tetragonal structure, in μC/cm²", "methods_and_checks": ["DFT, from structures that the learned potential PET-MAD proposed. Each semilocal functional has its own relaxations, and any other method is a single point on those of r²SCAN+rVV10. The nearest checks against measurements follow, for r²SCAN+rVV10. The polarisation by the tetragonal route, against spontaneous ones inferred from Y-doped HfO2 films: 12% off on 3 values (mark 20%). This met our marks. That polarisation, against √3 times the remanent one of (111) HfO2 films with Ce, Y or Zr: 2.1 times as large on 5 values (mark 20%); the changes are 46% off; 2 of 2 go the right way. This missed our marks. A remanent value counts only the part of a film that is polar and switches."], "members": [{"member": "Mg", "r²SCAN+rVV10": 52.6, "r²SCAN": 49.5, "PBEsol": 53.3, "LDA": 56.0}, {"member": "Ca", "r²SCAN+rVV10": 52.6, "r²SCAN": 49.5, "PBEsol": 53.4, "LDA": 56.1}, {"member": "Sr", "r²SCAN+rVV10": 52.0, "r²SCAN": 48.3, "PBEsol": 52.8, "LDA": 55.7}, {"member": "Ba", "r²SCAN+rVV10": 51.5, "r²SCAN": 44.7, "PBEsol": 52.2, "LDA": 55.6}, {"member": "Zn", "r²SCAN+rVV10": 52.5, "r²SCAN": 49.3, "PBEsol": 53.2, "LDA": 55.8}], "agreement": {"margin": 0.3, "all methods": {"on_each_member's_sign": {"agree": 5, "disagree": 0}, "on_each_pair's_order": {"agree": 3, "disagree": 0, "too_close_to_tell": 7}}, "r²SCAN against r²SCAN+rVV10": {"on_each_member's_sign": {"agree": 5, "disagree": 0}, "on_each_pair's_order": {"agree": 7, "disagree": 0, "too_close_to_tell": 3}, "mean_difference": -3.98, "mean_absolute_difference_as_percent_of_the_mean_size": 7.6, "mean_absolute_difference_in_changes_between_members_as_percent_of_their_mean_size": 285.7}, "PBEsol against r²SCAN+rVV10": {"on_each_member's_sign": {"agree": 5, "disagree": 0}, "on_each_pair's_order": {"agree": 7, "disagree": 0, "too_close_to_tell": 3}, "mean_difference": 0.74, "mean_absolute_difference_as_percent_of_the_mean_size": 1.4, "mean_absolute_difference_in_changes_between_members_as_percent_of_their_mean_size": 10.7}, "LDA against r²SCAN+rVV10": {"on_each_member's_sign": {"agree": 5, "disagree": 0}, "on_each_pair's_order": {"agree": 3, "disagree": 0, "too_close_to_tell": 7}, "mean_difference": 3.6, "mean_absolute_difference_as_percent_of_the_mean_size": 6.9, "mean_absolute_difference_in_changes_between_members_as_percent_of_their_mean_size": 67.9}}}, {"quantity": "the polarisation that reverses across the cation planes, in μC/cm²", "methods_and_checks": ["DFT, from structures that the learned potential PET-MAD proposed. Each semilocal functional has its own relaxations, and any other method is a single point on those of r²SCAN+rVV10. The nearest checks against measurements follow, for r²SCAN+rVV10. The polarisation by the tetragonal route, against spontaneous ones inferred from Y-doped HfO2 films: 12% off on 3 values (mark 20%). This met our marks. That polarisation, against √3 times the remanent one of (111) HfO2 films with Ce, Y or Zr: 2.1 times as large on 5 values (mark 20%); the changes are 46% off; 2 of 2 go the right way. This missed our marks. A remanent value counts only the part of a film that is polar and switches."], "members": [{"member": "Mg", "r²SCAN+rVV10": 68.1, "r²SCAN": 70.8, "PBEsol": 67.9, "LDA": 67.2}, {"member": "Ca", "r²SCAN+rVV10": 67.4, "r²SCAN": 71.2, "PBEsol": 67.3, "LDA": 66.5}, {"member": "Sr", "r²SCAN+rVV10": 67.5, "r²SCAN": 71.7, "PBEsol": 67.4, "LDA": 66.4}, {"member": "Ba", "r²SCAN+rVV10": 67.4, "r²SCAN": 73.8, "PBEsol": 67.3, "LDA": 65.9}, {"member": "Zn", "r²SCAN+rVV10": 68.2, "r²SCAN": 71.1, "PBEsol": 68.1, "LDA": 67.3}], "agreement": {"margin": 0.3, "all methods": {"on_each_member's_sign": {"agree": 5, "disagree": 0}, "on_each_pair's_order": {"agree": 0, "disagree": 7, "too_close_to_tell": 3}}, "r²SCAN against r²SCAN+rVV10": {"on_each_member's_sign": {"agree": 5, "disagree": 0}, "on_each_pair's_order": {"agree": 0, "disagree": 5, "too_close_to_tell": 5}, "mean_difference": 4.0, "mean_absolute_difference_as_percent_of_the_mean_size": 5.9, "mean_absolute_difference_in_changes_between_members_as_percent_of_their_mean_size": 378.3}, "PBEsol against r²SCAN+rVV10": {"on_each_member's_sign": {"agree": 5, "disagree": 0}, "on_each_pair's_order": {"agree": 6, "disagree": 0, "too_close_to_tell": 4}, "mean_difference": -0.12, "mean_absolute_difference_as_percent_of_the_mean_size": 0.2, "mean_absolute_difference_in_changes_between_members_as_percent_of_their_mean_size": 8.7}, "LDA against r²SCAN+rVV10": {"on_each_member's_sign": {"agree": 5, "disagree": 0}, "on_each_pair's_order": {"agree": 6, "disagree": 0, "too_close_to_tell": 4}, "mean_difference": -1.06, "mean_absolute_difference_as_percent_of_the_mean_size": 1.6, "mean_absolute_difference_in_changes_between_members_as_percent_of_their_mean_size": 60.9}}}]}